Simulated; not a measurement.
{"formula": "LaCuOTe", "space_group": "P4/nmm", "property": "band gap", "method": {"name": "HSE06, without phonons or spin–orbit coupling, but for the values that name the coupling", "program": "dft", "known_error": "In our tests on 80 compounds of Cu or Ag, HSE06 missed the measured gap by 0.35 eV on average, and was usually too narrow."}, "notes": ["The change that spin–orbit coupling makes to the gap is from HSE06 made self-consistent with it."], "structure": {"origin_choice": 2, "cell": {"a": 4.178, "c": 9.378}, "sites": [["La", "2c", 0.25, 0.25, 0.3737], ["Cu", "2a", 0.75, 0.25, 0], ["O", "2b", 0.75, 0.25, 0.5], ["Te", "2c", 0.25, 0.25, 0.8266]], "relaxed_in": "r²SCAN", "starting_structure": "a calculated one from the Materials Project"}, "values": {"band_gap_eV": 2.21, "gap_type": "direct", "valence_top_at": "Γ", "conduction_bottom_at": "Γ", "least_direct_gap_eV": 2.21, "band_gap_with_spin_orbit_eV": 1.98, "least_direct_gap_with_spin_orbit_eV": 1.98}, "measured": ["The measured band gap is 2.31 eV, an indirect gap, at 293 K, by optical absorption, on a single crystal, taken here to be of the form with space group P4/nmm (Liu et al., Journal of Solid State Chemistry, 2007).", "A measured gap includes the effects of vibrations and of spin–orbit coupling, which usually narrow it, and an optical one is lower again by the exciton's binding. Where the gap is indirect, a value that isn't said to be direct or indirect may be the lowest direct gap.", "Measured: band gap 2.31 eV (P4/nmm, 298 K, bulk).", "Measured: band gap 2.31 eV (298 K, bulk sample).", "Measured: band gap 2.3 eV (ZrCuSiAs type).", "Measured: band gap 2.4 eV (powder, optical measurement)."], "ground_state": {"method": "r²SCAN", "program": "dft", "energy_above_hull_meV_per_atom": 9, "band_gap_eV": 1.49, "band_gap_with_spin_orbit_eV": 1.32, "magnetic_order": "none"}, "run_times": {"this_property": ["HSE06 single point with band energies (8 atoms, 147 k-points, bands at 2 k-points): 2.5 min on 16 vCPUs (Intel Xeon).", "HSE06 single point (8 atoms, 32 k-points): 14 s on 16 vCPUs (AMD EPYC).", "HSE06+SOC single point (8 atoms, 32 k-points): 2.3 min on 16 vCPUs (Intel Xeon).", "Together these used 79 vCPU-minutes."]}}